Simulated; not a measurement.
{"formula": "Y2Sc5Ir3", "space_group": "Cmc2_1", "property": "electric field gradients and quadrupole couplings", "method": {"name": "r²SCAN", "program": "dft", "known_error": "These runs use's own PAW data, which differ from the ground state's."}, "notes": ["The gradients are for atoms at rest. Vzz is the tensor's principal value of largest size. A coupling is the size of eQVzz/h, for the isotope's tabulated quadrupole moment Q (Stone, IAEA, INDC(NDS)-0833, 2021). A site's number counts its element's sites in the structure's order.", "Spin–orbit coupling is left out, which can move the gradients at and beside Ir. In our tests it moved some heavy elements' by next to nothing, and Bi's in Bi₂Se₃ by over half."], "caution": "Some of these results are doubtful; see the notes after them.", "structure": {"cell": {"a": 4.622, "b": 27.348, "c": 6.767}, "sites": [["Y", "4a", 0, 0.0225, 0], ["Y", "4a", 0, 0.3297, 0.1059], ["Sc", "4a", 0, 0.0996, 0.3695], ["Sc", "4a", 0, 0.201, 0.9488], ["Sc", "4a", 0, 0.2244, 0.3927], ["Sc", "4a", 0, 0.3788, 0.5474], ["Sc", "4a", 0, 0.4465, 0.1642], ["Ir", "4a", 0, 0.1112, 0.7645], ["Ir", "4a", 0, 0.2861, 0.6988], ["Ir", "4a", 0, 0.456, 0.7826]], "relaxed_in": "r²SCAN", "starting_structure": "a calculated one from the Alexandria database"}, "values": {"sites": {"Y1": {"Vzz_1e21_V_per_m2": -2.06, "asymmetry": 0.66}, "Y2": {"Vzz_1e21_V_per_m2": -6.51, "asymmetry": 0.51}, "Sc1": {"Vzz_1e21_V_per_m2": 2.72, "asymmetry": 0.26, "isotope": "45Sc", "quadrupole_coupling_size_MHz": 14.5, "highest_NQR_line_MHz": 3.08}, "Sc2": {"Vzz_1e21_V_per_m2": -1.8, "asymmetry": 0.23, "isotope": "45Sc", "quadrupole_coupling_size_MHz": 9.57, "highest_NQR_line_MHz": 2.04}, "Sc3": {"Vzz_1e21_V_per_m2": 4.7, "asymmetry": 0.4, "isotope": "45Sc", "quadrupole_coupling_size_MHz": 25.0, "highest_NQR_line_MHz": 5.27}, "Sc4": {"Vzz_1e21_V_per_m2": 1.74, "asymmetry": 0.52, "isotope": "45Sc", "quadrupole_coupling_size_MHz": 9.25, "highest_NQR_line_MHz": 1.93}, "Sc5": {"Vzz_1e21_V_per_m2": 1.09, "asymmetry": 0.72, "isotope": "45Sc", "quadrupole_coupling_size_MHz": 5.8, "highest_NQR_line_MHz": 1.17}, "Ir1": {"Vzz_1e21_V_per_m2": -16.9, "asymmetry": 0.38, "Vzz_axis": "along a", "isotope": "191Ir", "quadrupole_coupling_size_MHz": 334, "highest_NQR_line_MHz": 171}, "Ir2": {"Vzz_1e21_V_per_m2": 4.46, "asymmetry": 0.9, "Vzz_axis": "along a", "isotope": "191Ir", "quadrupole_coupling_size_MHz": 88.0, "highest_NQR_line_MHz": 49.6}, "Ir3": {"Vzz_1e21_V_per_m2": -26.8, "asymmetry": 0.88, "Vzz_axis": "along a", "isotope": "191Ir", "quadrupole_coupling_size_MHz": 529, "highest_NQR_line_MHz": 297}}}, "ground_state": {"method": "r²SCAN", "program": "dft", "energy_above_hull_meV_per_atom": 36, "magnetic_order": "none"}, "notes_on_the_results": {"notes": ["By Löwdin's projections in the DFT code, Ir1's d orbitals hold 8.13 electrons, and dxy + dx²−y² − (dxz + dyz)/2 − dz² is +0.05, with z along the axis of Vzz; Ir2's d orbitals hold 8.14 electrons, and dxy + dx²−y² − (dxz + dyz)/2 − dz² is −0.02, with z along the axis of Vzz; Ir3's d orbitals hold 8.19 electrons, and dxy + dx²−y² − (dxz + dyz)/2 − dz² is +0.05, with z along the axis of Vzz. These counts move charge from anions to cations, so they compare only between sites with like neighbours, and to about 0.03 electron. A positive imbalance makes Vzz more positive, but uneven p orbitals, which aren't counted, often outweigh it.", "The gradient at Ir1, Ir2 and Ir3 is less sure than the known error says.", "At Y1, Y2, Sc1, Sc2, Sc3, Sc4 and Sc5, a coarser mesh of k-points may change the gradient by up to a quarter, or by 0.04 × 10²¹ V/m² where it is small.", "Where the asymmetry is near 1, Vzz's sign and axis say little."]}, "run_times": {"this_property": ["r²SCAN single point with electric field gradients (20 atoms, 450 k-points): 1.9 min on 16 vCPUs (Intel Xeon).", "r²SCAN single point with electric field gradients on a coarser k-mesh as a check (20 atoms, 288 k-points): 2.5 min on 4 vCPUs (Intel Xeon).", "r²SCAN single point (20 atoms, 288 k-points): 78 s on 16 vCPUs (Intel Xeon).", "Together these used 62 vCPU-minutes."]}}